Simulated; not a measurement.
{"formula": "Y3MgNi", "space_group": "P2_1/m", "property": "relaxed structure and formation energy", "method": {"name": "r²SCAN", "program": "dft", "known_error": "On alloys and other crystals with few anions or none in our tests, it missed measured formation enthalpies by 0.05 eV per atom and volumes by 1.5% on average. Its competing phases and elements may have used any of our builds. Put on one zero, their energies agreed within 0.13 meV per atom in nine of ten, but about one magnetic run in fifty ended in another state."}, "notes": ["A learned potential took the relaxation's first steps, and DFT finished it. No distortion of lower symmetry was looked for, except any that an order of spins or orbitals brings, so the crystal may be unstable against one.", "The hull is built from a list of measured and predicted phases of these elements, in the same method. Most of those were relaxed by a learned potential and then loosely by DFT, which in a few left the potential's cell as it was.", "In our tests the cohesive energies of 22 transition metals missed by 0.4 eV per atom on average, and a compound carries its elements' errors in proportion.", "The states at the Fermi level are averaged over about 0.1 eV.", "A label such as Y1 counts that element's sites, in the structure's order.", "The formation energy is relative to hcp Y (ferromagnetic in r²SCAN, unlike the real metal; the moments lower that metal by about 40 meV per Y atom), hcp Mg and ferromagnetic fcc Ni.", "Our list of phases has no other structure of this formula, so none was compared.", "r²SCAN can give a metal moments that are too large, or that the real one lacks, and can choose the wrong order."], "structure": {"cell": {"a": 8.658, "b": 3.721, "c": 9.135, "beta": 114.47}, "sites": [["Y", "2e", 0.0025, 0.25, 0.1739], ["Y", "2e", 0.6399, 0.25, 0.7732], ["Y", "2e", 0.7724, 0.25, 0.4491], ["Mg", "2e", 0.3374, 0.25, 0.9066], ["Ni", "2e", 0.3895, 0.25, 0.446]], "relaxed_in": "r²SCAN", "before_relaxation": {"source": "a calculated one from the Alexandria database", "space_group": "P2_1/m", "cell": {"a": 8.539, "b": 3.774, "c": 9.119, "beta": 114.98}, "sites": [["Y", "2e", 0.0119, 0.25, 0.1722], ["Y", "2e", 0.6312, 0.25, 0.7809], ["Y", "2e", 0.7766, 0.25, 0.4533], ["Mg", "2e", 0.3256, 0.25, 0.9004], ["Ni", "2e", 0.3961, 0.25, 0.4436]]}}, "values": {"formation_energy_eV_per_atom": -0.14, "energy_above_hull_meV_per_atom": 66, "cohesive_energy_eV_per_atom": 3.88, "band_gap_eV": 0.0, "states_at_fermi_level_per_eV_per_atom": 0.69, "unenhanced_sommerfeld_coefficient_mJ_per_K2_per_mol_of_atoms": 1.62, "density_g_per_cm3": 4.34, "volume_Å3_per_atom": 26.79, "magnetic_order": "antiferromagnetic", "kind_of_order_is_decided_in_this_method": true, "net_moment_μB_per_formula_unit": 0.0, "dimensions_of_bonding": 3, "is_polar": false, "nearest_neighbours_Å": {"Ni–Ni": 2.56, "Y–Ni": 2.67, "Mg–Mg": 3.21}, "neighbours": {"Y1": "1 Ni at 3.24 Å, 2 Mg at 3.30 Å and 10 Y at 3.47 to 3.80 Å", "Y2": "3 Ni (2 at 2.67 and 1 at 2.88 Å), 3 Mg (1 at 3.31 and 2 at 3.40 Å) and 8 Y at 3.47 to 3.78 Å", "Y3": "2 Ni at 2.73 Å (86° apart), 2 Mg at 3.52 Å and 8 Y at 3.59 to 3.80 Å [1 more Ni at 3.30 Å]", "Mg": "2 Mg at 3.21 Å and 7 Y at 3.30 to 3.52 Å", "Ni": "2 Ni at 2.56 Å and 7 Y (5 at 2.67 to 2.88 and 2 at 3.24 to 3.30 Å)"}, "lowest_mixture_of_other_formulas": [{"formula": "Y4MgNi", "space_group": "F-43m", "share_of_atoms": 0.686, "formation_energy_eV_per_atom": -0.179, "structure_is_from": "the Materials Project"}, {"formula": "Y4Mg3Ni2", "space_group": "P2/m", "share_of_atoms": 0.257, "formation_energy_eV_per_atom": -0.241, "structure_is_from": "OQMD"}, {"formula": "YNi", "space_group": "Pnma", "share_of_atoms": 0.057, "formation_energy_eV_per_atom": -0.374, "structure_is_from": "the Materials Project"}], "energy_above_that_mixture_meV_per_atom": 66}, "run_times": {"relaxation_and_ground_state": ["The learned potential PET-OMat, first guess at the structure, which DFT may not use (10 atoms): 8 s on 4 vCPUs (AMD EPYC).", "r²SCAN single point, 2 runs (10 atoms): 14 s (120 k-points, light settings) and 17 s (40 k-points, spin-polarised) on 4 vCPUs (AMD EPYC).", "r²SCAN single point, 14 runs (spin-polarised): from 10 s (10 atoms, 120 k-points, light settings) to 53 s (20 atoms, 64 k-points, light settings) on 16 vCPUs (AMD EPYC), summing to 7.2 min.", "r²SCAN relaxation, 2 runs (spin-polarised): 43 s (20 atoms, 84 k-points, 5 steps) and 57 s (10 atoms, 144 k-points, 8 steps) on 16 vCPUs (AMD EPYC).", "r²SCAN single point with band energies (20 atoms, 198 k-points, bands at 148 k-points, spin-polarised): 1.7 min on 16 vCPUs (AMD EPYC).", "Together these used 2.8 vCPU-hours."]}}